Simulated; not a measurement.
{"kind": "the pinning of a ferroelectric domain wall by a point defect", "material": "HfO₂", "phase": "the polar orthorhombic phase (Pca2₁), with its long axis a, its polar and spacer layers of oxygen stacked along b, and its polar axis c. Its non-polar parent is taken as the cubic fluorite", "condition": "on its own relaxed lattice", "wall": "180° wall on (010), with the tetragonal pattern reversed and the polar layers in register, which is locally Pbca", "domains": "B is A under the operation (a,b,−c) about a cation's site of the cubic fluorite. The tetragonal pattern is the oxygen columns' alternating shift along a.", "route": "As the wall moves, each oxygen stays within its own tetrahedron of cations. A layer at the wall can shear into the monoclinic phase, which may be lower, and isn't counted as a form of this wall.", "defect": "Al in place of Hf, with a charge of −1", "site": "at (0, 0, 0) of the non-polar parent's cell", "method": "Plane-wave PAW DFT at 0 K, with no applied field and no zero-point energy, in our DFT code, whose builds are named with the runs below. The main method is r²SCAN+rVV10, on whose forces the structures were relaxed. The periodic cell has 168 sites and two walls, and is 35 Å long. Its vectors are held at the clean cell's, midway through a step. The defect repeats every 7.3 Å along the wall, one to 53 Å², and every energy is for that area. A uniform background balances its charge, with no correction. Its images make a charged sheet, whose field can attract a wall that is more polarisable than a domain. One wall was put at 4 places, 5.0 Å apart. At each, the defect began on its own site, wherever the switching had carried that, and its diffusion wasn't searched. Deep in a domain the defect lies 11.3 Å or more from either wall. Each time DFT relaxed it, the learned potential PET-MAD then relaxed 11 shaken copies, and DFT tried the lowest other forms that it found, and those from the wall's other places, if any. PET-MAD also relaxed up to 8 starts each time with one nearby oxygen moved by about 1 Å. DFT tried up to three low forms from those, and any like forms from the other places, short of a hop, which lowered none of the structures. A wall's stated distance leaves out any slide or lean of under a fifth of a step. At its lowest place, the host's moves and any empty site count from a clean cell whose wall lies only about there, which can shift them by 0.1 Å or more. A climbing elastic band joins each place to the next. It began on the clean wall's path, and on another too where PET-MAD found a lower one from other orders of the moving rows. The values in r²SCAN, PBEsol, LDA and HSE06 are single points on the main method's structures, stretched to each one's own lattice, which tend to agree better than separate relaxations would. Our DFT code's energies are on a shifted 2×2×1 k-mesh, at a cutoff of 540 eV (510 in HSE06). Its search for lower electronic states was on for each of those points, which were closed shells, without spin.", "numerical_checks": "For 55 cases in AlN, GaN and ZnO, a cell of 1.5 or 2 times the area, with longer columns, changed 54 bindings by 0.012 eV on average (7% of their mean size, and 0.15 eV at most, though some under 0.04 eV rose by half or more), and one by 0.22 eV, or 46% (GaN's N vacancy with a charge of +3, which took another form in the wider cell). But the barrier through the defect, less the clean wall's, fell in 46 of the 47 that have one, on average by about 100% of its mean size, and in nine enough to change its sign. For three defects in PbTiO₃, at 2.25 times the area, those two changes were 27% and 87%. For six at HfO₂'s Pbca wall, at twice the area, they were 7% and 104%, and for a charged vacancy the second changed sign. At another of HfO₂'s (010) walls three bindings fell by 8 to 38%, most for a charged vacancy that had held the wall partway through a step. So barriers, and such bindings, hold only for the cell that is named. Other walls of fluorites, and the niobates, hadn't been compared so. In 16 cases VASP's bindings on the same structures differed by 4% on average. Three times as many shaken copies changed none of 15 defects in AlN, HfO₂ and PbTiO₃ by over 1 meV, but shakes can miss a lower form altogether. Only fluorites can have had such starts, and the method says if they did. ", "series": ["The 180° wall on (010), with the tetragonal pattern reversed and the polar layers in register, which is locally Pbca, moving so that each oxygen stays within its own tetrahedron of cations, in HfO₂, on its own relaxed lattice, with a defect at (0, 0, 0) of the non-polar parent's cell, in a supercell of 168 sites, changing the defect", "The 180° wall on (010), with the tetragonal pattern reversed and the polar layers in register, which is locally Pbca, moving so that each oxygen stays within its own tetrahedron of cations, with Al in place of a cation, with a charge of −1, at (0, 0, 0) of the non-polar parent's cell, in a supercell of 168 sites, changing the crystal"], "lab_check": "No measured wall energy, barrier or binding energy was found for HfO₂ or ZrO₂, so these values are unchecked. Of the first twelve 180° walls calculated in Hf₀.₅Zr₀.₅O₂, the main method's lowest is the one that is locally Pbca, which is the one that has been imaged (PMC8814215). That is a weak test, since earlier calculations agree. A preprint's line scans find more La at two of HfO₂'s walls than in the domains (arXiv:2603.15041), and our mark, set beforehand, was that La paired with a vacancy binds by over 0.05 eV at more than half of the walls. It does so at four of the six that were calculated, one of them by only 0.07 eV, and the other two give no binding, since the vacancy hops. That too is weak, as it tests only a sign, and our rule for telling a hop was settled after those runs.", "frame": "The wall lies in the xy plane, with the domain A above it and B below, and a step moves it upwards, so that B grows. From the non-polar parent, A's cations are shifted against its anions towards +x, and B's towards −x, and at a 90° wall both towards +z as well. A row is a line of atoms along x.", "meanings": "The binding energy is how far the lowest of the wall's places lies below the defect deep in the domain that it prefers. It's about zero or negative for a defect that repels the wall. The highest climb is the largest rise from any place to a later one as the wall passes, where steps beyond those calculated are taken to have the clean barrier.", "binding_energy_eV": {"r²SCAN+rVV10": 0.011, "r²SCAN": 0.011, "PBEsol": 0.01, "LDA": 0.01, "HSE06": 0.011}, "energy_deep_in_B_less_that_deep_in_A_eV": {"r²SCAN+rVV10": 0.0, "r²SCAN": 0.0, "PBEsol": 0.0, "LDA": 0.0, "HSE06": 0.0}, "clean_wall's_barrier_eV": {"r²SCAN+rVV10": 2.124, "r²SCAN": 2.063, "PBEsol": 1.937, "LDA": 1.975, "HSE06": 1.934}, "barrier_of_the_step_through_the_defect_upwards_and_downwards_eV": {"r²SCAN+rVV10": [2.035, 1.799], "r²SCAN": [1.905, 1.652], "PBEsol": [1.823, 1.63], "LDA": [1.923, 1.744], "HSE06": [1.784, 1.525]}, "highest_climb_to_pass_the_defect_upwards_and_downwards_eV": {"r²SCAN+rVV10": [2.135, 2.135], "r²SCAN": [2.075, 2.075], "PBEsol": [1.947, 1.947], "LDA": [1.985, 1.985], "HSE06": [1.945, 1.945]}, "agreement": "Every method puts the defect's binding energy to the wall within 0.02 of zero. The methods agree on the sign of the barrier of the step through the defect, as the mean of its two directions, less the clean wall's, and span 50% of the largest value. Every method puts the highest climb to pass the defect, in the harder direction, less the clean wall's barrier within 0.02 of zero.", "as_the_wall_passes": {"states": ["defect deep in A", "wall 8.8 Å below the defect", "top of band 1", "wall 3.7 Å below the defect", "top of band 2", "wall 1.3 Å above the defect", "top of band 3", "wall 6.3 Å above the defect", "defect deep in B"], "energies_eV": {"r²SCAN+rVV10": [0.0, -0.003, 2.08, -0.011, 2.024, 0.225, 2.057, -0.007, 0.0], "r²SCAN": [0.0, -0.003, 2.002, -0.012, 1.894, 0.241, 1.956, -0.007, 0.0], "PBEsol": [0.0, -0.003, 1.894, -0.01, 1.813, 0.182, 1.867, -0.006, 0.0], "LDA": [0.0, -0.003, 1.961, -0.01, 1.912, 0.168, 1.955, -0.006, 0.0], "HSE06": [0.0, -0.002, 1.888, -0.011, 1.773, 0.249, 1.852, -0.007, 0.0]}}, "in_r²SCAN+rVV10": {"clean_wall_energy_mJ_per_m2": -39, "single_domain": {"lattice_Å": {"a": 5.231, "b": 5.018, "c": 5.043}, "change_of_polarisation_as_the_wall_passes_by_Berry_phases_µC_per_cm2": 108.0}, "deep_in_A": {"Al in place of Hf": {"distances_to_the_nearest_counter_ions_Å": [1.84, 1.86, 1.95, 1.96, 2.03, 2.62, 2.72, 3.16], "Bader_charge": 2.59}, "furthest_move_of_a_host_atom": "O, by 0.20 Å"}, "deep_in_B": {"Al in place of Hf": {"distances_to_the_nearest_counter_ions_Å": [1.84, 1.86, 1.95, 1.96, 2.03, 2.62, 2.72, 3.16], "Bader_charge": 2.59}, "furthest_move_of_a_host_atom": "O, by 0.20 Å"}, "at_the_lowest_of_the_wall's_places": {"Al in place of Hf": {"distances_to_the_nearest_counter_ions_Å": [1.84, 1.87, 1.94, 1.96, 2.02, 2.66, 2.73, 3.18], "Bader_charge": 2.59}, "furthest_move_of_a_host_atom": "O, by 0.21 Å"}}, "from_the_last_filled_level_to_the_first_empty_one_on_the_k-mesh_deep_in_A_deep_in_B_and_at_the_lowest_place_eV": {"about": "The charged sheet bends the bands across this cell, which can narrow these by 1 eV or more, and in a squat cell its images can widen them. So they're neither the crystal's gap nor a lone defect's level.", "r²SCAN+rVV10": [4.56, 4.56, 4.62], "HSE06": [5.65, 5.65, 5.71], "with_the_walls_and_no_defect": {"r²SCAN+rVV10": 5.1, "HSE06": 6.25}}, "structure_in_r²SCAN+rVV10": {"about": "The atoms within 3.9 Å of the defect at the lowest of the wall's places, in Å from it.", "atoms": ["Al 0.000 0.000 0.000", "O -1.630 0.393 -0.763", "O 0.858 -0.898 -1.393", "O 0.877 1.602 -0.666", "O -0.800 -1.439 1.063", "O -0.816 1.087 1.492", "O 1.713 1.088 1.719", "O 1.722 -1.692 1.267", "Hf -2.161 2.208 0.262", "O -1.648 -2.241 -1.540", "Hf -2.070 -0.423 2.478", "Hf -2.261 -0.449 -2.469", "Hf 0.279 2.519 -2.389", "Hf 2.842 2.136 0.260", "Hf 0.264 -2.664 -2.371", "Hf 0.409 2.526 2.510", "O 3.521 0.403 -0.717", "O -0.957 0.997 -3.383", "Hf 0.402 -2.662 2.495", "Hf 2.765 -0.422 -2.380", "O 0.977 -3.530 -0.709", "O -1.600 3.023 -1.509", "Hf -2.201 -3.095 0.260", "O 1.066 -0.926 3.547", "Hf 2.873 -0.416 2.496", "O -3.373 0.974 1.608", "O 1.560 1.103 -3.367"]}, "run_times": ["r²SCAN+rVV10 relaxation of the unit cell in our DFT code, with starts or steps proposed by the learned potential PET-MAD, and its Berry phases (12 atoms): 73 s on 8 vCPUs (AMD EPYC).", "r²SCAN+rVV10 relaxations and elastic bands of a clean wall in our DFT code, with starts or steps proposed by the learned potential PET-MAD and a rough term for long-range fields (84 atoms): 2,185 s on 16 vCPUs (AMD EPYC).", "r²SCAN+rVV10 single points in our DFT code, with a search for lower electronic states, 3 runs (84 to 168 atoms): 265 to 1,604 s each on 16 vCPUs (AMD EPYC).", "r²SCAN+rVV10 relaxations and elastic bands of the clean wall in the defect's cell, in our DFT code, with starts or steps proposed by the learned potential PET-MAD (168 atoms): 2,914 s on 16 vCPUs (AMD EPYC).", "r²SCAN+rVV10 relaxations of the defect with the wall at one place, in our DFT code, with starts or steps proposed by the learned potential PET-MAD, 6 runs (168 atoms): 218 to 1,078 s each on 16 vCPUs (AMD EPYC, Intel Xeon).", "r²SCAN+rVV10 relaxations in our DFT code, where the defect's forms at the wall's places differed, from each other's: 7 s on 16 vCPUs (AMD EPYC).", "a search by the learned potential PET-MAD for forms of the defect with one anion moved far, and r²SCAN+rVV10 relaxations in our DFT code of any low ones, 6 runs (168 atoms): 82 to 735 s each on 16 vCPUs (AMD EPYC, AMD EPYC 9755, Intel Xeon).", "r²SCAN+rVV10 elastic bands of one step of the wall, in our DFT code, with starts or steps proposed by the learned potential PET-MAD, 3 runs (168 atoms): 2,453 to 6,561 s each on 16 vCPUs (AMD EPYC 9755, Intel Xeon, Intel Xeon 6975P-C).", "r²SCAN relaxation of the unit cell in our DFT code, with starts or steps proposed by the learned potential PET-MAD, and its Berry phases (12 atoms): 61 s on 8 vCPUs (AMD EPYC).", "r²SCAN single points in our DFT code, with a search for lower electronic states, 2 runs (168 atoms): 803 to 1,529 s each on 16 vCPUs (AMD EPYC, Intel Xeon).", "PBEsol relaxation of the unit cell in our DFT code, with starts or steps proposed by the learned potential PET-MAD, and its Berry phases (12 atoms): 63 s on 8 vCPUs (AMD EPYC).", "PBEsol single points in our DFT code, with a search for lower electronic states, 2 runs (168 atoms): 190 to 932 s each on 16 vCPUs (Intel Xeon).", "LDA relaxation of the unit cell in our DFT code, with starts or steps proposed by the learned potential PET-MAD, and its Berry phases (12 atoms): 55 s on 8 vCPUs (AMD EPYC).", "LDA single points in our DFT code, with a search for lower electronic states, 2 runs (168 atoms): 209 to 569 s each on 16 vCPUs (AMD EPYC).", "HSE06 relaxation of the unit cell in our DFT code, with starts or steps proposed by the learned potential PET-MAD (12 atoms): 63 s on 8 vCPUs (AMD EPYC).", "HSE06 single points in our DFT code, with a search for lower electronic states (168 atoms): 111 s on one H100.", "HSE06 single points in our DFT code, with a search for lower electronic states (168 atoms): 21,122 s on 16 vCPUs (Intel Xeon)."]}